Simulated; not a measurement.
{"formula": "SrLaMgRuO6", "space_group": "Pc", "property": "band gap and magnetic moments under pressure", "method": {"name": "r²SCAN, from cells of slightly less and more volume with the shape and atoms relaxed, at 0 K", "program": "dft", "known_error": "In our tests of r²SCAN on nine mostly stiff crystals without moments, the gap's dE/d ln V was on average 1.0 eV from the measured one and its dE/dP 7 meV per GPa, though a soft crystal's error per GPa can be many times that, and those tests say nothing of a magnet's slopes."}, "notes": ["The remaining notes are on the crystal's structure and ground state.", "r²SCAN can choose the wrong magnetic order, or give one to a crystal that really has none."], "caution": "Some of these results are doubtful; see the notes after them.", "values": {"gap_slope_with_pressure_meV_per_GPa": -5.8, "gap_slope_with_log_volume_eV": 0.86, "least_direct_gap_slope_with_log_volume_eV": 0.46, "log_moment_slope_with_log_volume": 0.17, "hydrostatic_bulk_modulus_GPa": 148}, "structure": {"cell": {"a": 5.578, "b": 5.581, "c": 9.638, "beta": 125.26}, "sites": [["Sr", "2a", 0, 0.2258, 0], ["La", "2a", 0.4902, 0.2804, 0.5006], ["Mg", "2a", 0.7459, 0.2472, 0.2502], ["Ru", "2a", 0.2462, 0.2494, 0.75], ["O", "2a", 0.0103, 0.4689, 0.7818], ["O", "2a", 0.0745, 0.0278, 0.2865], ["O", "2a", 0.4304, 0.4816, 0.2159], ["O", "2a", 0.485, 0.0398, 0.713], ["O", "2a", 0.5471, 0.2641, 0.9928], ["O", "2a", 0.9294, 0.2413, 0.5064]], "relaxed_in": "r²SCAN", "starting_structure": "a calculated one from the Materials Project"}, "ground_state": {"method": "r²SCAN", "program": "dft", "energy_above_hull_meV_per_atom": 0, "band_gap_eV": 1.47, "magnetic_order": "antiferromagnetic"}, "notes_on_the_results": {"notes": ["With 2% less and more volume (steps of 0.02 in ln V), and the shape and atoms relaxed, in the same magnetic order, the pressure changes by +3.10 and −2.82 GPa, which is a bulk modulus of 148 GPa. Each 1% of volume changes a by 0.25%, b by 0.42% and c by 0.30%, and the angles too.", "The r²SCAN gap changes by −20 meV when squeezed and by +15 meV when stretched, so dE/d ln V is 0.86 eV and dE/dP is −5.8 meV per GPa.", "The least direct gap changes by −9 meV when squeezed and by +9 meV when stretched, so its dE/d ln V is 0.46 eV and its dE/dP is −3.1 meV per GPa.", "The integral of the spin density's size, which is 0.30 μB per atom, changes by −0.35% when squeezed and by +0.34% when stretched, so d ln m/d ln V is 0.17.", "A slope of under 1 eV in the volume is within the method's error, so even its sign is unsure.", "The remaining notes are on the crystal's structure and ground state.", "Without a U, the gap in r²SCAN of a compound with moments on an open d shell can be several times too narrow.", "The ground state leaves out spin–orbit coupling, which is strong on Ru, and can change or remove the moments, and with them the order and any gap."]}, "run_times": {"this_property": ["r²SCAN relaxation in a fixed cell, 7 runs (40 atoms, 75 k-points, spin-polarised): from 2.1 min (3 steps) to 4.3 min (5 steps) on 16 vCPUs (AMD EPYC), summing to 21 min.", "r²SCAN single point with band energies, 3 runs (40 atoms, 75 k-points, spin-polarised): from 84 s to 1.8 min (both of those: bands at 39 k-points) on 16 vCPUs (AMD EPYC), summing to 4.9 min.", "Together these used 6.8 vCPU-hours."]}}